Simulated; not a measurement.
{"formula": "Sc6PdTe2", "space_group": "P-62m", "property": "a calculation that gave no result", "of": {"calculation": "the spins' linear response", "settings": {"transition": "Curie", "functional": "r2SCAN"}}, "method": {"name": "the spins' linear response, for the crystal as relaxed in r²SCAN", "program": "dft"}, "caution": "The crystal's structure or ground state is in some doubt; see the notes after the results.", "structure": {"cell": {"a": 7.817, "c": 3.781}, "sites": [["Sc", "3f", 0.3949, 0, 0], ["Sc", "3g", 0.7531, 0, 0.5], ["Pd", "1a", 0, 0, 0], ["Te", "2d", "1/3", "2/3", 0.5]], "relaxed_in": "r²SCAN", "starting_structure": "a calculated one from the Alexandria database"}, "ground_state": {"method": "r²SCAN", "program": "dft", "energy_above_hull_meV_per_atom": 7, "magnetic_order": "ferromagnetic", "kind_of_order_is_decided_in_this_method": false}, "notes_on_the_results": {"notes": ["The calculation in r²SCAN gave no ordering temperature. In this calculation the moments die, so there is nothing to couple.", "The remaining notes are on the crystal's structure and ground state.", "DFT often gives a metal weak moments that the real one lacks, so this one's may not be real."]}, "run_times": {"this_calculation": ["r²SCAN single point (9 atoms, 112 k-points, spin-polarised, light settings): 10 s on 4 vCPUs (AMD EPYC)."]}}